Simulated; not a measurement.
{"film": "amorphous In–Ga–Zn oxide (In:Ga:Zn = 1:2:1)", "defect": "two H in an oxygen vacancy", "method": "Plane-wave PAW DFT in our DFT code, at the one k-point (¼, ¼, ¼) and at the film's own fixed lattice. r²SCAN found the structures, with the middle of a smooth cutoff at 330 eV in the searches and then at 540 eV. HSE06, DD-PBE0 and HISS are single points at those structures, at 510 eV. DD-PBE0 has 1/ε∞ = 0.287 of exact exchange, by the film's calculated ε∞, and HISS is a double range-separated hybrid. An even number of electrons was relaxed without spin, and then tested for a lower magnetic state in r²SCAN, but in the hybrids only at saddles with a narrow gap. \"HSE06, relaxed\" is no single point, but has each structure converged again in HSE06. At each charge DFT relaxed starting structures about the site, and for a full shell that stayed there a learned potential proposed more. The lowest form at the site was taken, which needn't be the lowest in the cell. Where hops were searched, it then settled, step by step, into any lower minimum that it reaches with its electrons kept, either over less than 0.2 eV or, if that minimum is no hop away, by a way no higher than its lowest hop. Values are for the settled form unless they say otherwise. At charge 0 only forms with both H on metals were searched, and others may lie lower. At +2, which was searched less widely, the pair is H₂, or one H on metal with a hydroxyl near it. A formation energy has the Fermi level at the conduction edge, counts O from ½O₂ and H from ½H₂ at rest, and has Kumagai and Oba's correction for a charge's images. A level (q/q′) is the Fermi level at which those charges tie. Levels are counted from the same method's conduction edge in the perfect cell, with its atoms at rest, so a negative one is in the gap and a positive one in the band. A hop moves an O or H by over 1.5 Å to another site, or changes what an H is bonded to. It keeps any trapped electrons at every minimum and saddle on its way, and in r²SCAN has a barrier back of at least 0.15 eV. Its barrier is r²SCAN's highest saddle over the start, with no zero-point energy or correction for images. Where it has several, those within 0.1 eV of that one were tested too, and some lower ones, as where its prefactor is large. Its rate adds the waiting time over any of them that lengthens the wait by a quarter or more in some method. An untested one may still be the slowest. A rate is along that one way, and counts no time in any minimum but the start. A hop's end may fall further. A single hop may be undone, so these aren't the activation energies of diffusion. Rates are from harmonic transition-state theory with quantum modes and no thermal expansion, times Skodje and Truhlar's tunnelling factor for a parabolic barrier. A prefactor is one saddle's rate divided by exp(−barrier/kT), so it includes the zero-point energy, which the barrier leaves out. Every method's rate has r²SCAN's prefactor, in which any other mode within 15 cm⁻¹ of zero counts as 15. A site that has no such form, as one that traps nothing, has no value. A hop is a site's lowest of its sort in r²SCAN, even where the defect would sooner ionise. A site has no value where none of that sort was converged, and may have none where its search suggests a lower one, so those that have one needn't be typical. Nor has it one in a method in which the hop is shallow, with a filled level at its start or a counted saddle over the conduction edge or within 0.3 eV of it. Two sites of a cell that give the same values, as where they lead to one form, count once. Each quantity is over the sites that have it in all the methods shown, and a method that lacks over a fifth of its sites isn't shown. Sites are grouped by the metals about the vacant site, the hydroxyl's O or the hydride, and for a level about the O that was taken out.", "film's_making": "The film is modelled by 8 cubic, periodic and stoichiometric cells of 171 atoms, with no surface and no hydrogen of their own. A learned potential cooled each from a melt, at 10 K/ps from 1,900 to 700 K, at no pressure. r²SCAN relaxed the cells to zero pressure, though a cube keeps a shear stress of about 1 GPa, and aged them: it put a vacancy (neutral, and +2) or a proton at each O, or a hydride beside each metal atom, relaxed, undid that and relaxed again, and kept any form that was over 0.04 eV lower with no O–O or metal–metal bond. A wider search can still find lower ones. A sputtered or ALD film isn't made so, and its structure may differ.", "known_errors": {"levels": "At 34 sites r²SCAN's search was repeated with twice the effort and another seed. Of their 60 forms, 49 kept their energy within 0.05 eV. Seven came out lower, by up to 0.4 eV (about 30% of r²SCAN's gap), and four higher, by up to 0.75. Forms in five compositions were relaxed again in cells eight times as large, in r²SCAN at the lower cutoff and with no new search. Some bare vacancies then gave their electrons to the band, and fell by 0.4 to 1.5 eV (30% of r²SCAN's gap or more), so the small cell can hold forms that a film wouldn't. They were all three neutral ones whose filled level lay within 0.3 eV of the conduction edge, three of 13 from there to 0.7, and seven of nine at +1 within 0.6, but none of 13 deeper forms. With electrons kept at the defect, 39 levels moved by 0.05 eV (root mean square; 4% of that gap), and 81 formation energies by 0.06, but 20 others, in which more than five atoms move over 0.5 Å, by 0.18 (15%). At the same structures, 16 r²SCAN levels differed in VASP by 0.04 eV, and 40 formation energies by 0.07 (root mean squares; 3 and 5% of the gap). From each method's conduction edge, 29 levels lay on average 0.57 eV higher in r²SCAN than in the RPA with G₀W₀'s edge, and 0.40 higher in HSE06 (19 and 14% of G₀W₀'s gap). DD-PBE0's and HISS's differed from the RPA's by 2 and 5% of it (root mean squares), though their gaps are 17% wider.", "hops": "At 34 sites r²SCAN's search was repeated with twice the effort and another seed. Of their 50 lowest barriers, 37 stayed within 0.05 eV. The rest moved by a median of 24%, and three several-fold, mostly as the defect began in another form. At the full cutoff and with opposite finite differences, 12 hops' r²SCAN prefactors moved by 0.08 of a decade (root mean square; 20%), but the harmonic approximation itself wasn't tested. Converged again in cells eight times as large, in r²SCAN at the lower cutoff, 61 barriers moved by 0.10 eV (root mean square; 12% of their mean), and most where the defect rearranges the film widely. Nine more had saddles whose filled level lay over r²SCAN's conduction edge or within 0.3 eV of it, and at least four of those ionised. Even with their electrons kept at the defect, the nine fell by 25% on average (17% in HSE06 at those structures), and two by over 75%. At the same structures, 31 r²SCAN barriers differed in VASP by 0.05 eV (root mean square; 6%). Against the RPA at the same structures, 36 barriers of defects with H were on average 12% lower in r²SCAN, and 7 to 8% in HSE06 and DD-PBE0, while HISS's scattered by 12%. For 24 of bare vacancies, the root mean square difference was 5% in HSE06 and DD-PBE0, 10% in r²SCAN and 14% in HISS."}, "lab_check": {"levels": "We found no measured thermodynamic level or formation energy of this defect in an amorphous film, so those and their trends with composition are unchecked. HSE06's gap of amorphous InGaZnO₄ is 21% under measured ones, and DD-PBE0's and HISS's are 8 to 9% over.", "hops": "We found no measured barrier or rate that is known to be this defect's, so these values are unchecked. Models of films' anneals and transistors' drift that were built on like calculations have missed their tests against measurements."}, "density_g/cm³": 5.66, "sites": "8 in 8 cells, each chosen at random, apart from its cell's others", "of_which_are_in_a_lower_form_of_their_cell,_to_which_the_defect_led,_and_needn't_be_typical": 1, "mean_gap_eV": {"r²SCAN": 1.61, "HSE06": 2.76, "DD-PBE0": 3.83, "HISS": 3.7, "HSE06, relaxed": 2.81}, "sites_that_trap_no_further_electrons_in_r²SCAN,_which_alone_searched_them": 0, "other_sites_by_their_stable_charge_at_the_conduction_edge,_before_any_hop": {"r²SCAN": {"+2": 8}, "HSE06": {"+2": 8}, "DD-PBE0": {"0": 4, "+2": 4}, "HISS": {"+2": 5, "0": 3}, "HSE06, relaxed": {"+2": 8}}, "the level (+2/0) from the conduction edge, in eV": {"sites": 8, "mean": {"r²SCAN": 0.7, "HSE06": 0.53, "DD-PBE0": 0.08, "HISS": 0.17, "HSE06, relaxed": 0.49}, "standard_deviation": {"r²SCAN": 0.18, "HSE06": 0.18, "DD-PBE0": 0.18, "HISS": 0.19, "HSE06, relaxed": 0.18}, "least": {"r²SCAN": 0.46, "HSE06": 0.32, "DD-PBE0": -0.11, "HISS": -0.04, "HSE06, relaxed": 0.29}, "most": {"r²SCAN": 0.98, "HSE06": 0.83, "DD-PBE0": 0.38, "HISS": 0.44, "HSE06, relaxed": 0.8}}, "the level (+2/0) from the conduction edge once each charge has made the most downhill of its lowest few hops, if any, in eV": {"sites": 8, "mean": {"r²SCAN": 0.6, "HSE06": 0.41, "DD-PBE0": -0.03, "HISS": 0.07, "HSE06, relaxed": 0.38}, "standard_deviation": {"r²SCAN": 0.2, "HSE06": 0.22, "DD-PBE0": 0.23, "HISS": 0.24, "HSE06, relaxed": 0.22}, "least": {"r²SCAN": 0.29, "HSE06": 0.14, "DD-PBE0": -0.29, "HISS": -0.19, "HSE06, relaxed": 0.11}, "most": {"r²SCAN": 0.82, "HSE06": 0.68, "DD-PBE0": 0.25, "HISS": 0.39, "HSE06, relaxed": 0.65}}, "the formation energy at charge +2, in eV": {"sites": 8, "mean": {"r²SCAN": 2.45, "HSE06": 2.7, "DD-PBE0": 3.61, "HISS": 3.63, "HSE06, relaxed": 2.76}, "standard_deviation": {"r²SCAN": 0.34, "HSE06": 0.32, "DD-PBE0": 0.31, "HISS": 0.31, "HSE06, relaxed": 0.32}, "least": {"r²SCAN": 1.88, "HSE06": 2.19, "DD-PBE0": 3.13, "HISS": 3.2, "HSE06, relaxed": 2.27}, "most": {"r²SCAN": 2.88, "HSE06": 3.15, "DD-PBE0": 4.07, "HISS": 4.13, "HSE06, relaxed": 3.21}}, "the formation energy at charge 0, in eV": {"sites": 8, "mean": {"r²SCAN": 3.85, "HSE06": 3.75, "DD-PBE0": 3.77, "HISS": 3.97, "HSE06, relaxed": 3.74}, "standard_deviation": {"r²SCAN": 0.33, "HSE06": 0.32, "DD-PBE0": 0.32, "HISS": 0.32, "HSE06, relaxed": 0.31}, "least": {"r²SCAN": 3.52, "HSE06": 3.43, "DD-PBE0": 3.44, "HISS": 3.67, "HSE06, relaxed": 3.41}, "most": {"r²SCAN": 4.4, "HSE06": 4.28, "DD-PBE0": 4.29, "HISS": 4.49, "HSE06, relaxed": 4.26}}, "the energy of filling the same site's vacancy from H₂, from charge 0 to 0, for each H and with electrons at the conduction edge, in eV": {"sites": 6, "mean": {"r²SCAN": 0.1, "HSE06": 0.14, "DD-PBE0": 0.11, "HISS": 0.04, "HSE06, relaxed": 0.14}, "standard_deviation": {"r²SCAN": 0.14, "HSE06": 0.13, "DD-PBE0": 0.13, "HISS": 0.12, "HSE06, relaxed": 0.13}, "least": {"r²SCAN": -0.04, "HSE06": 0.02, "DD-PBE0": 0.01, "HISS": -0.09, "HSE06, relaxed": 0.02}, "most": {"r²SCAN": 0.34, "HSE06": 0.38, "DD-PBE0": 0.34, "HISS": 0.25, "HSE06, relaxed": 0.37}}, "the energy of filling the same site's vacancy from H₂, from charge +2 to 0, for each H and with electrons at the conduction edge, in eV": {"sites": 6, "mean": {"r²SCAN": 0.07, "HSE06": -0.1, "DD-PBE0": -0.57, "HISS": -0.53, "HSE06, relaxed": -0.14}, "standard_deviation": {"r²SCAN": 0.27, "HSE06": 0.27, "DD-PBE0": 0.27, "HISS": 0.26, "HSE06, relaxed": 0.27}, "least": {"r²SCAN": -0.34, "HSE06": -0.51, "DD-PBE0": -0.97, "HISS": -0.91, "HSE06, relaxed": -0.55}, "most": {"r²SCAN": 0.36, "HSE06": 0.19, "DD-PBE0": -0.27, "HISS": -0.23, "HSE06, relaxed": 0.14}}, "the barrier of the lowest hop found at charge 0 (from two H on metals to one H on metal and a hydroxyl), in eV": {"sites": 6, "mean": {"r²SCAN": 1.12, "HSE06": 1.16, "DD-PBE0": 1.21, "HISS": 1.35, "HSE06, relaxed": 1.16}, "standard_deviation": {"r²SCAN": 0.22, "HSE06": 0.25, "DD-PBE0": 0.26, "HISS": 0.28, "HSE06, relaxed": 0.24}, "least": {"r²SCAN": 0.89, "HSE06": 0.91, "DD-PBE0": 0.95, "HISS": 1.09, "HSE06, relaxed": 0.91}, "most": {"r²SCAN": 1.42, "HSE06": 1.49, "DD-PBE0": 1.56, "HISS": 1.77, "HSE06, relaxed": 1.48}}, "log10 of the rate per second of the lowest hop found at charge 0 (from two H on metals to one H on metal and a hydroxyl), at 100 °C": {"sites": 6, "mean": {"r²SCAN": -1.0, "HSE06": -1.6, "DD-PBE0": -2.2, "HISS": -4.1, "HSE06, relaxed": -1.6}, "standard_deviation": {"r²SCAN": 2.6, "HSE06": 3.0, "DD-PBE0": 3.1, "HISS": 3.4, "HSE06, relaxed": 3.0}}, "log10 of the rate per second of the lowest hop found at charge 0 (from two H on metals to one H on metal and a hydroxyl), at 250 °C": {"sites": 6, "mean": {"r²SCAN": 2.9, "HSE06": 2.5, "DD-PBE0": 2.1, "HISS": 0.7, "HSE06, relaxed": 2.5}, "standard_deviation": {"r²SCAN": 1.8, "HSE06": 2.1, "DD-PBE0": 2.2, "HISS": 2.4, "HSE06, relaxed": 2.1}}, "log10 of the rate per second of the lowest hop found at charge 0 (from two H on metals to one H on metal and a hydroxyl), at 400 °C": {"sites": 6, "mean": {"r²SCAN": 5.2, "HSE06": 4.8, "DD-PBE0": 4.5, "HISS": 3.4, "HSE06, relaxed": 4.8}, "standard_deviation": {"r²SCAN": 1.4, "HSE06": 1.6, "DD-PBE0": 1.6, "HISS": 1.8, "HSE06, relaxed": 1.5}}, "the barrier of the lowest hop found at charge 0 (from two H on metals to H₂), in eV": {"sites": 8, "mean": {"HSE06": 1.26, "DD-PBE0": 1.32, "HISS": 1.47, "HSE06, relaxed": 1.26}, "standard_deviation": {"HSE06": 0.24, "DD-PBE0": 0.25, "HISS": 0.26, "HSE06, relaxed": 0.24}, "least": {"HSE06": 0.82, "DD-PBE0": 0.88, "HISS": 1.05, "HSE06, relaxed": 0.82}, "most": {"HSE06": 1.57, "DD-PBE0": 1.63, "HISS": 1.8, "HSE06, relaxed": 1.57}, "note": "In r²SCAN the hop is shallow at 2 of them, where a larger cell would probably lower its barrier."}, "log10 of the rate per second of the lowest hop found at charge 0 (from two H on metals to H₂), at 100 °C": {"sites": 8, "mean": {"HSE06": -3.4, "DD-PBE0": -4.2, "HISS": -6.1, "HSE06, relaxed": -3.4}, "standard_deviation": {"HSE06": 3.2, "DD-PBE0": 3.3, "HISS": 3.4, "HSE06, relaxed": 3.3}}, "log10 of the rate per second of the lowest hop found at charge 0 (from two H on metals to H₂), at 250 °C": {"sites": 8, "mean": {"HSE06": 1.3, "DD-PBE0": 0.7, "HISS": -0.7, "HSE06, relaxed": 1.3}, "standard_deviation": {"HSE06": 2.3, "DD-PBE0": 2.4, "HISS": 2.4, "HSE06, relaxed": 2.3}}, "log10 of the rate per second of the lowest hop found at charge 0 (from two H on metals to H₂), at 400 °C": {"sites": 8, "mean": {"HSE06": 3.9, "DD-PBE0": 3.4, "HISS": 2.3, "HSE06, relaxed": 3.9}, "standard_deviation": {"HSE06": 1.8, "DD-PBE0": 1.8, "HISS": 1.9, "HSE06, relaxed": 1.8}}, "the barrier of the lowest hop found at charge 0 (H moves among the metals), in eV": {"sites": 7, "mean": {"r²SCAN": 0.63, "HSE06": 0.66, "DD-PBE0": 0.68, "HISS": 0.73, "HSE06, relaxed": 0.67}, "standard_deviation": {"r²SCAN": 0.44, "HSE06": 0.43, "DD-PBE0": 0.43, "HISS": 0.44, "HSE06, relaxed": 0.43}, "least": {"r²SCAN": 0.24, "HSE06": 0.27, "DD-PBE0": 0.28, "HISS": 0.3, "HSE06, relaxed": 0.26}, "most": {"r²SCAN": 1.25, "HSE06": 1.26, "DD-PBE0": 1.27, "HISS": 1.32, "HSE06, relaxed": 1.26}}, "log10 of the rate per second of the lowest hop found at charge 0 (H moves among the metals), at 100 °C": {"sites": 7, "mean": {"r²SCAN": 4.4, "HSE06": 4.0, "DD-PBE0": 3.8, "HISS": 3.1, "HSE06, relaxed": 3.9}, "standard_deviation": {"r²SCAN": 6.4, "HSE06": 6.2, "DD-PBE0": 6.2, "HISS": 6.2, "HSE06, relaxed": 6.2}}, "log10 of the rate per second of the lowest hop found at charge 0 (H moves among the metals), at 250 °C": {"sites": 7, "mean": {"r²SCAN": 6.8, "HSE06": 6.5, "DD-PBE0": 6.3, "HISS": 5.8, "HSE06, relaxed": 6.4}, "standard_deviation": {"r²SCAN": 4.7, "HSE06": 4.6, "DD-PBE0": 4.5, "HISS": 4.5, "HSE06, relaxed": 4.6}}, "log10 of the rate per second of the lowest hop found at charge 0 (H moves among the metals), at 400 °C": {"sites": 7, "mean": {"r²SCAN": 8.1, "HSE06": 7.9, "DD-PBE0": 7.8, "HISS": 7.4, "HSE06, relaxed": 7.8}, "standard_deviation": {"r²SCAN": 3.8, "HSE06": 3.6, "DD-PBE0": 3.6, "HISS": 3.6, "HSE06, relaxed": 3.6}}}